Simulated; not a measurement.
{"formula": "K3AlAs2", "space_group": "P-1", "property": "point defect", "of": {"defect": "C on As's site", "site": ["As", "2i", 0.3661, 0.2797, 0.646]}, "method": {"name": "HSE06 supercell at one k-point, with the atoms held where r²SCAN+rVV10 left them after a search in PBEsol, and corrected for its size", "program": "VASP 6.6.1, with our DFT code for the band gap and the permittivities, and pydefect 0.10.1 for the correction"}, "notes": ["VASP then ran HSE06 on six of the defect's structures and on the perfect cell, with the atoms held. Those are the states that were stable in r²SCAN or might become so, and the hybrid hasn't tested any other charge. The valence-band top is the perfect cell's highest level, moved by r²SCAN's step from its k-point to the true top, and the gap of 1.2 eV is HSE06's by our DFT code.", "Only the nearest neighbours are listed, so longer bonds may be left out."], "caution": "Some of these results are doubtful; see the notes after them.", "structure": {"cell": {"a": 8.983, "b": 12.05, "c": 15.443, "alpha": 96.96, "beta": 106.77, "gamma": 108}, "sites": [["K", "2i", 0.0122, 0.2611, 0.317], ["K", "2i", 0.0182, 0.101, 0.6941], ["K", "2i", 0.0698, 0.3923, 0.5897], ["K", "2i", 0.1531, 0.5812, 0.9757], ["K", "2i", 0.1701, 0.0747, 0.1562], ["K", "2i", 0.2157, 0.5809, 0.257], ["K", "2i", 0.3061, 0.8743, 0.9796], ["K", "2i", 0.3323, 0.7443, 0.6179], ["K", "2i", 0.3847, 0.3994, 0.8519], ["K", "2i", 0.3994, 0.8793, 0.4155], ["K", "2i", 0.4198, 0.0698, 0.7543], ["K", "2i", 0.4643, 0.4178, 0.3086], ["Al", "2i", 0.0867, 0.2318, 0.9468], ["Al", "2i", 0.1683, 0.1109, 0.5098], ["Al", "2i", 0.4173, 0.3559, 0.5088], ["Al", "2i", 0.4287, 0.2815, 0.0771], ["As", "2i", 0.1337, 0.9061, 0.54], ["As", "2i", 0.172, 0.7942, 0.1586], ["As", "2i", 0.2269, 0.373, 0.0948], ["As", "2i", 0.2775, 0.1284, 0.9315], ["As", "2i", 0.2852, 0.5112, 0.4614], ["As", "2i", 0.3023, 0.6635, 0.8147], ["As", "2i", 0.3071, 0.1582, 0.3916], ["As", "2i", 0.3661, 0.2797, 0.646]], "relaxed_in": "r²SCAN+rVV10", "starting_structure": "a measured one from the Crystallography Open Database"}, "values": {"host_band_gap_eV": 1.16, "stable_charges": [2, 1, 0], "transition_levels": [{"charges": "+2/+1", "above_valence_band_eV": 0.55, "below_conduction_band_eV": 0.6}, {"charges": "+1/0", "above_valence_band_eV": 0.62, "below_conduction_band_eV": 0.54}]}, "ground_state": {"method": "r²SCAN+rVV10", "program": "our DFT code", "energy_above_hull_meV_per_atom": 0, "magnetic_order": "none"}, "notes_on_the_results": {"notes": ["Charges from +3 to −1 were calculated, in a supercell of 96 atoms whose images lie 12.6 Å apart. There, at one mean-value k-point, away from Γ, VASP relaxed 20 defect structures with PBEsol, and then, with r²SCAN+rVV10, the best at each charge that the defect held. A relaxation stops, often at its first step in the second functional, once it is predicted to gain under 4 meV more in the first or 8 meV in the second, and that gain is counted. One that runs out of steps may have up to 50 meV left. The size correction (after Kumagai and Oba) uses a static permittivity of 9.0 to 13.5 by axis. Of three sites it is on the one that is lowest at a charge of −1, by 0.22 and 0.39 eV in PBEsol. Its other charges were started only there, and on another site its levels may differ. Of the eight sites that As has, only three were calculated.", "As the Fermi level rises through the gap, the defect's charge goes from +2 to +1, then 0. (+2/+1) lies 0.55 eV above the valence-band top and 0.60 eV below the conduction-band bottom. (+1/0) lies 0.62 eV above the valence-band top and 0.54 eV below the conduction-band bottom. No negative state was found to be stable in the gap (though the crossing (0/−1) lies only 0.05 eV inside the conduction band).", "Counting from the valence-band top, the study from r²SCAN+rVV10's energies, in the same gap, has (+2/0) at 0.47 eV.", "At a charge of 0, with one unpaired electron and 66% of the atoms' spin on one C, it has 2 Al at 2.02 Å and 6 K at 3.09 to 3.54 Å, where As had 2 Al at 2.51 Å and 7 K at 3.26 to 3.54 Å (of which 1 K is now 3.80 Å away), and lies 0.4 Å off the site. At a charge of +1, it has 2 Al at 1.92 Å, 1 As at 2.33 Å and 3 K at 2.94 to 3.45 Å, where As had 2 Al at 2.51 Å and 7 K at 3.26 to 3.54 Å (of which 4 K are now 4.09 to 4.81 Å away), and lies 1.3 Å off the site, and one K atom has moved 1.0 Å away from the defect's site. At a charge of +2, with one unpaired electron and 59% of the atoms' spin on one C, it has 2 Al at 1.92 Å, 1 As at 2.09 Å and 2 K at 3.00 to 3.47 Å, where As had 2 Al at 2.51 Å and 7 K at 3.26 to 3.54 Å (of which 5 K are now 4.17 to 5.08 Å away), and lies 1.6 Å off the site, and one K atom has moved 1.0 Å away from the defect's site.", "The charge +1 is stable by only 0.03 eV, which is within this method's error, so it may not be stable at all.", "Another form of this crystal is 3 meV per atom lower, so this one may be unstable to a distortion that this supercell can't hold.", "The remaining notes are on the crystal's structure and ground state.", "At its size, the gap in r²SCAN+rVV10 is typically 20 to 40% too narrow, by our tests, and can be under half the real one."], "on_the_method": {"known_error": "Only two deep acceptors' levels were checked, which were 0.06 and 0.13 eV deeper than measured."}}, "run_times": {"this_property": ["Our DFT code, r²SCAN single point, 2 runs (48 atoms): 19 s (8 k-points) and 29 s (30 k-points) on 16 vCPUs.", "Our DFT code, r²SCAN single point with band energies, 3 runs (48 atoms, 18 k-points): from 20 s (bands at 7 k-points) to 2.4 min (bands at 94 k-points) on 16 vCPUs, summing to 3.6 min.", "Our DFT code, HSE06 single point (48 atoms, 4 k-points): 14 min on 32 vCPUs (Intel Xeon).", "Our DFT code, r²SCAN DFPT Γ-point phonons, permittivity and Born charges with their ground state (48 atoms, 18 k-points, further k-points of its own for the field's response): 93 min on 16 vCPUs (Intel Xeon).", "pydefect, finite-size charge corrections, 35 runs: 2 to 6 s each on 4 vCPUs, summing to 92 s.", "Its runs, timed or not, include those on the perfect crystal, and the semilocal search for the defect's structures."]}}